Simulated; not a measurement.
{"formula": "ScAg4", "space_group": "I4/m", "property": "relaxed structure and formation energy", "method": {"name": "r²SCAN", "program": "dft", "known_error": "On alloys and other crystals with few anions or none in our tests, it missed measured formation enthalpies by 0.05 eV per atom and volumes by 1.5% on average."}, "notes": ["A learned potential took the relaxation's first steps, and DFT finished it. No distortion of lower symmetry was looked for, except any that an order of spins or orbitals brings, so the crystal may be unstable against one.", "The hull is built from a list of measured and predicted phases of these elements, in the same method. Most of those were relaxed by a learned potential and then loosely by DFT, which in a few left the potential's cell as it was.", "In our tests the cohesive energies of 22 transition metals missed by 0.4 eV per atom on average, and a compound carries its elements' errors in proportion.", "The states at the Fermi level are averaged over about 0.1 eV.", "The formation energy is relative to hcp Sc (ferromagnetic in r²SCAN, unlike the real metal; the moments lower it by about 40 meV per atom) and fcc Ag.", "Our list of phases has no other structure of this formula, so none was compared."], "values": {"formation_energy_eV_per_atom": -0.187, "energy_above_hull_meV_per_atom": 0, "cohesive_energy_eV_per_atom": 3.29, "band_gap_eV": 0.0, "states_at_fermi_level_per_eV_per_atom": 0.36, "unenhanced_sommerfeld_coefficient_mJ_per_K2_per_mol_of_atoms": 0.85, "density_g_per_cm3": 8.92, "volume_Å3_per_atom": 17.75, "magnetic_order": "none", "dimensions_of_bonding": 3, "is_polar": false, "nearest_neighbours_Å": {"Ag–Ag": 2.91, "Sc–Ag": 2.92}, "neighbours": {"Sc": "12 Ag (8 at 2.92 and 4 at 2.95 Å) [cuboctahedron]", "Ag": "9 Ag (4 at 2.91, 2 at 2.92 and 3 at 2.95 Å) and 3 Sc (2 at 2.92 and 1 at 2.95 Å) [cuboctahedron]"}, "lowest_mixture_of_other_formulas": [{"formula": "ScAg2", "space_group": "I4/mmm", "share_of_atoms": 0.6, "formation_energy_eV_per_atom": -0.292, "structure_is_from": "the Materials Project"}, {"formula": "Ag", "share_of_atoms": 0.4}], "energy_above_that_mixture_meV_per_atom": -12}, "measured": ["Measured at an unlisted temperature: a = 6.574 Å and c = 4.069 Å (McMasters et al., Acta Crystallographica B, 1970; COD 2105374). The relaxed volume is 0.9% larger. In the measured cell, the relaxed fractional coordinates put every atom within 0.01 Å of its measured place.", "Measured: volume 17.58 Å³/atom (diffraction)."], "structure": {"cell": {"a": 6.603, "c": 4.071}, "sites": [["Sc", "2a", 0, 0, 0], ["Ag", "8h", 0.1997, 0.4003, 0]], "relaxed_in": "r²SCAN", "before_relaxation": {"source": "a measured one from the Crystallography Open Database", "space_group": "I4/m", "cell": {"a": 6.574, "c": 4.069}, "sites": [["Sc", "2a", 0, 0, 0], ["Ag", "8h", 0.2, 0.4, 0]]}}, "notes_on_the_results": {"notes": ["The relaxed crystal is itself among the listed phases, one from the Materials Project, and the Materials Project or the COD lists a sample in its space group.", "No lower state came from starting with parallel or opposed spins."]}, "run_times": {"relaxation_and_ground_state": ["r²SCAN single point, 7 runs: from 3 s (5 atoms, 360 k-points, light settings) to 34 s (10 atoms, 180 k-points, spin-polarised, light settings) on 4 vCPUs (AMD EPYC), summing to 93 s.", "r²SCAN single point, 2 runs (10 atoms, 180 k-points, spin-polarised, light settings): 10 to 28 s each on 16 vCPUs.", "r²SCAN relaxation (5 atoms, 384 k-points, 6 steps): 29 s on 4 vCPUs (AMD EPYC).", "r²SCAN single point with band energies (5 atoms, 500 k-points, bands at 366 k-points): 19 s on 4 vCPUs (AMD EPYC).", "Together these used 20 vCPU-minutes."]}}